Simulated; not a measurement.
{"material": "Ge/AlAs₀.₉₃₇₅P₀.₀₆₂₅ on Ge(110)", "family": "junctions between semiconductors of different families", "design": {"substrate": "Ge", "face": "110", "first": "Ge", "second": "AlAs0.9375P0.0625"}, "junction": "Ge/AlAs₀.₉₃₇₅P₀.₀₆₂₅ on Ge(110)", "substrate": "Ge", "face": "110", "method": "VASP. Each layer is strained to the substrate's lattice and relaxed in r²SCAN+rVV10. Its band edges are HSE06's, plus the shift that spin–orbit coupling gives the valence edge in r²SCAN. A superlattice of the two, relaxed in r²SCAN, lines them up. An alloy's conduction edge is the centre of its lowest unfolded valley. Its valence edge comes from the centre of its cell's three top levels, split again by the standard three-band formula, with its parents' calculated splitting under this strain and the cell's own strength of spin–orbit coupling.", "check_against_measurements": {"summary": "Against 14 measured junctions between families, the barrier for holes missed by 0.38 eV on average and by up to 0.75. Ten have germanium or its tin alloy as one side, six of them from one laboratory, and all ten steps came out too large in size. Only two join a III–V to a II–VI, and both came out about 0.2 eV too small. The other two, with silicon and copper chloride, came out 0.6 eV too small, and silicon-rich layers were left out of these rules after that was seen. Ten were measured on (001), where the offset depends on the interface's make-up, and all were calculated on (110). Barriers for electrons missed by 0.34 on average, their changes were no better than predicting none, and the gaps weren't scored.", "properties": {"barrier for holes": {"bar": "missed, with values 0.38 eV off on average against a bar of 0.34, though its error in a change is 0.17 where predicting no change has 0.49", "least_change_taken_as_resolved": "0.65 eV"}}, "failed": {"barrier for electrons": "an error in a change of 0.34 eV, against a bar of 0.17 and 0.33 for predicting no change"}}, "limits": "The atoms are at rest and the interfaces abrupt. Each layer is taken as coherent and uniform, whether or not it could be grown so. This method's gaps are mostly too small, by up to about 0.3 eV in cubic III–V compounds, 0.5 in cubic II–VI ones and 0.9 in ZnO, so it can close a narrow gap that is really open. Real interfaces between families mix and dope each other, which is left out. Against the centre of the top levels in cells of 256 atoms, in r²SCAN without spin–orbit coupling, an alloy's valence edge was mostly within 0.04 eV, but up to 0.12 too low in alloys of very unlike anions, whose highest, partly localised level lay up to 0.18 above it. The small cell also mixes the valleys, so the conduction edge can lie 0.3 eV above the cell's lowest level, and is then uncertain by about 0.1.", "definition": "A barrier is the step in energy that a carrier meets in passing from the first layer into the second, as the mean of the superlattice's two interfaces. For electrons it is the second layer's conduction edge less the first's, and for holes the first layer's valence edge less the second's.", "barriers_eV": {"HSE06": {"electrons": -0.025, "holes": 1.289}, "HSE06 with spin–orbit coupling": {"electrons": -0.025, "holes": 1.293}}, "alignment_as_calculated": "of type II, with electrons in the second layer and holes in the first, whose edges lie 0.69 eV apart, though its smaller barrier is near enough to zero for the method's error to change the type", "first_layer": {"material": "Ge", "cell": "four atoms", "unstrained_a_by_Vegards_law_A": 5.65, "mean_strain_in_plane_percent": 0.0, "strain_along_growth_axis_percent": -0.0, "mean_tensile_stress_in_plane_GPa": -0.1, "mean_bond_lengths_A": {"Ge–Ge": 2.447}, "band_gap_eV": {"HSE06": 0.812, "HSE06 with spin–orbit coupling": 0.716}, "HSE06_valleys_above_conduction_edge_eV": {"L": [-0.0, -0.0, 0.0, 0.0], "Γ": [0.09], "Δ": [0.24, 0.24, 0.24], "X": [0.44, 0.44, 0.44]}, "r2SCAN_splitting_of_top_two_valence_bands_eV": 0.0, "structure_before_relaxing": {"cell_A": [[3.995, 0.0, 0.0], [0.0, 5.65, 0.0], [0.0, 0.0, 3.995]], "symbols": ["Ge", "Ge", "Ge", "Ge"], "positions_A": [[0.0, 0.0, 0.999], [0.0, 1.412, 2.996], [1.998, 2.825, 2.996], [1.998, 4.238, 0.999]]}, "structure_after_relaxing": {"cell_A": [[3.995, 0.0, 0.0], [0.0, 5.65, 0.0], [0.0, 0.0, 3.995]], "symbols": ["Ge", "Ge", "Ge", "Ge"], "positions_A": [[0.0, 0.0, 0.999], [0.0, 1.412, 2.996], [1.998, 2.825, 2.996], [1.998, 4.238, 0.999]]}}, "second_layer": {"material": "AlAs0.9375P0.0625", "cell": "one special quasirandom structure of 32 atoms", "unstrained_a_by_Vegards_law_A": 5.653, "mean_strain_in_plane_percent": -0.05, "strain_along_growth_axis_percent": 0.02, "mean_tensile_stress_in_plane_GPa": -0.1, "mean_bond_lengths_A": {"Al–As": 2.451, "Al–P": 2.391}, "band_gap_eV": {"HSE06": 2.076, "HSE06 with spin–orbit coupling": 1.984}, "HSE06_valleys_above_conduction_edge_eV": {"X": [0.0, 0.0, 0.0], "Δ": [0.15, 0.15, 0.15], "L": [0.86, 0.86, 0.85, 0.85], "Γ": [0.89]}, "splitting_of_top_two_valence_bands_from_its_parents_under_this_strain_eV": 0.005, "small_cells_own_highest_level_above_the_valence_edge_eV": -0.001, "structure_before_relaxing": {"cell_A": [[7.99, 0.0, 0.0], [0.0, 11.3, 0.0], [0.0, 0.0, 7.997]], "symbols": ["Al", "As", "Al", "As", "Al", "As", "Al", "As", "Al", "As", "Al", "As", "Al", "As", "Al", "As", "Al", "As", "Al", "As", "Al", "As", "Al", "As", "Al", "As", "Al", "As", "Al", "As", "Al", "P"], "positions_A": [[0.0, 0.0, 1.0], [0.0, 1.412, 2.999], [1.998, 2.825, 2.999], [1.998, 4.238, 1.0], [0.0, 0.0, 4.998], [0.0, 1.412, 6.997], [1.998, 2.825, 6.997], [1.998, 4.238, 4.998], [0.0, 5.65, 1.0], [0.0, 7.062, 2.999], [1.998, 8.475, 2.999], [1.998, 9.888, 1.0], [0.0, 5.65, 4.998], [0.0, 7.062, 6.997], [1.998, 8.475, 6.997], [1.998, 9.888, 4.998], [3.995, 0.0, 1.0], [3.995, 1.412, 2.999], [5.993, 2.825, 2.999], [5.993, 4.238, 1.0], [3.995, 0.0, 4.998], [3.995, 1.412, 6.997], [5.993, 2.825, 6.997], [5.993, 4.238, 4.998], [3.995, 5.65, 1.0], [3.995, 7.062, 2.999], [5.993, 8.475, 2.999], [5.993, 9.888, 1.0], [3.995, 5.65, 4.998], [3.995, 7.062, 6.997], [5.993, 8.475, 6.997], [5.993, 9.888, 4.998]]}, "structure_after_relaxing": {"cell_A": [[7.99, 0.0, 0.0], [0.0, 11.3, 0.0], [0.0, 0.0, 7.996]], "symbols": ["Al", "As", "Al", "As", "Al", "As", "Al", "As", "Al", "As", "Al", "As", "Al", "As", "Al", "As", "Al", "As", "Al", "As", "Al", "As", "Al", "As", "Al", "As", "Al", "As", "Al", "As", "Al", "P"], "positions_A": [[-0.003, -0.0, 0.999], [-0.007, 1.399, 3.007], [1.998, 2.814, 3.005], [1.998, 4.237, 0.999], [-0.043, -0.037, 4.997], [-0.007, 1.399, 6.988], [1.998, 2.814, 6.99], [1.998, 4.237, 4.997], [-0.006, 5.662, 0.999], [-0.009, 7.075, 3.005], [1.998, 8.476, 3.001], [1.998, 9.887, 0.999], [0.0, 5.652, 4.997], [-0.009, 7.075, 6.99], [1.998, 8.476, 6.994], [1.998, 9.891, 4.997], [3.998, -0.0, 0.999], [4.002, 1.399, 3.007], [5.993, 2.823, 2.998], [5.993, 4.238, 0.999], [4.038, -0.037, 4.997], [4.002, 1.399, 6.988], [5.993, 2.823, 6.996], [5.993, 4.237, 4.997], [4.001, 5.662, 0.999], [4.004, 7.075, 3.005], [5.993, 8.512, 3.041], [5.993, 9.884, 0.999], [3.995, 5.652, 4.997], [4.004, 7.075, 6.99], [5.993, 8.512, 6.954], [5.993, 9.887, 4.997]]}}, "superlattice_before_relaxing": {"cell_A": [[7.99, 0.0, 0.0], [0.0, 11.3, 0.0], [0.0, 0.0, 31.972]], "symbols": ["Ge", "Ge", "Ge", "Ge", "Ge", "Ge", "Ge", "Ge", "Ge", "Ge", "Ge", "Ge", "Ge", "Ge", "Ge", "Ge", "Ge", "Ge", "Ge", "Ge", "Ge", "Ge", "Ge", "Ge", "Ge", "Ge", "Ge", "Ge", "Ge", "Ge", "Ge", "Ge", "Ge", "Ge", "Ge", "Ge", "Ge", "Ge", "Ge", "Ge", "Ge", "Ge", "Ge", "Ge", "Ge", "Ge", "Ge", "Ge", "Ge", "Ge", "Ge", "Ge", "Ge", "Ge", "Ge", "Ge", "Ge", "Ge", "Ge", "Ge", "Ge", "Ge", "Ge", "Ge", "Al", "As", "Al", "As", "Al", "As", "Al", "As", "Al", "As", "Al", "As", "Al", "As", "Al", "As", "Al", "As", "Al", "As", "Al", "As", "Al", "As", "Al", "As", "Al", "As", "Al", "As", "Al", "P", "Al", "As", "Al", "As", "Al", "As", "Al", "As", "Al", "As", "Al", "As", "Al", "As", "Al", "As", "Al", "As", "Al", "As", "Al", "As", "Al", "As", "Al", "As", "Al", "As", "Al", "As", "Al", "P"], "positions_A": [[7.99, 0.0, 0.999], [7.99, 1.412, 2.996], [1.998, 2.825, 2.996], [1.998, 4.238, 0.999], [7.99, 0.0, 4.994], [7.99, 1.412, 6.992], [1.998, 2.825, 6.992], [1.998, 4.238, 4.994], [7.99, 0.0, 8.989], [7.99, 1.412, 10.987], [1.998, 2.825, 10.987], [1.998, 4.238, 8.989], [7.99, 0.0, 12.984], [7.99, 1.412, 14.982], [1.998, 2.825, 14.982], [1.998, 4.238, 12.984], [7.99, 5.65, 0.999], [7.99, 7.062, 2.996], [1.998, 8.475, 2.996], [1.998, 9.888, 0.999], [7.99, 5.65, 4.994], [7.99, 7.062, 6.992], [1.998, 8.475, 6.992], [1.998, 9.888, 4.994], [7.99, 5.65, 8.989], [7.99, 7.062, 10.987], [1.998, 8.475, 10.987], [1.998, 9.888, 8.989], [7.99, 5.65, 12.984], [7.99, 7.062, 14.982], [1.998, 8.475, 14.982], [1.998, 9.888, 12.984], [3.995, 0.0, 0.999], [3.995, 1.412, 2.996], [5.993, 2.825, 2.996], [5.993, 4.238, 0.999], [3.995, 0.0, 4.994], [3.995, 1.412, 6.992], [5.993, 2.825, 6.992], [5.993, 4.238, 4.994], [3.995, 0.0, 8.989], [3.995, 1.412, 10.987], [5.993, 2.825, 10.987], [5.993, 4.238, 8.989], [3.995, 0.0, 12.984], [3.995, 1.412, 14.982], [5.993, 2.825, 14.982], [5.993, 4.238, 12.984], [3.995, 5.65, 0.999], [3.995, 7.062, 2.996], [5.993, 8.475, 2.996], [5.993, 9.888, 0.999], [3.995, 5.65, 4.994], [3.995, 7.062, 6.992], [5.993, 8.475, 6.992], [5.993, 9.888, 4.994], [3.995, 5.65, 8.989], [3.995, 7.062, 10.987], [5.993, 8.475, 10.987], [5.993, 9.888, 8.989], [3.995, 5.65, 12.984], [3.995, 7.062, 14.982], [5.993, 8.475, 14.982], [5.993, 9.888, 12.984], [7.987, 11.3, 16.98], [7.984, 1.399, 18.988], [1.998, 2.814, 18.985], [1.998, 4.237, 16.98], [7.948, 11.263, 20.978], [7.984, 1.399, 22.968], [1.998, 2.814, 22.971], [1.998, 4.237, 20.978], [7.984, 5.662, 16.98], [7.981, 7.075, 18.986], [1.998, 8.476, 18.982], [1.998, 9.887, 16.98], [0.0, 5.652, 20.978], [7.981, 7.075, 22.97], [1.998, 8.476, 22.974], [1.998, 9.891, 20.978], [3.998, 11.3, 16.98], [4.002, 1.399, 18.988], [5.993, 2.823, 18.979], [5.993, 4.238, 16.98], [4.038, 11.263, 20.978], [4.002, 1.399, 22.968], [5.993, 2.823, 22.977], [5.993, 4.237, 20.978], [4.001, 5.662, 16.98], [4.004, 7.075, 18.986], [5.993, 8.512, 19.022], [5.993, 9.884, 16.98], [3.995, 5.652, 20.978], [4.004, 7.075, 22.97], [5.993, 8.512, 22.934], [5.993, 9.887, 20.978], [7.987, 11.3, 24.976], [7.984, 1.399, 26.984], [1.998, 2.814, 26.981], [1.998, 4.237, 24.976], [7.948, 11.263, 28.974], [7.984, 1.399, 30.964], [1.998, 2.814, 30.967], [1.998, 4.237, 28.974], [7.984, 5.662, 24.976], [7.981, 7.075, 26.982], [1.998, 8.476, 26.978], [1.998, 9.887, 24.976], [0.0, 5.652, 28.974], [7.981, 7.075, 30.966], [1.998, 8.476, 30.97], [1.998, 9.891, 28.974], [3.998, 11.3, 24.976], [4.002, 1.399, 26.984], [5.993, 2.823, 26.975], [5.993, 4.238, 24.976], [4.038, 11.263, 28.974], [4.002, 1.399, 30.964], [5.993, 2.823, 30.973], [5.993, 4.237, 28.974], [4.001, 5.662, 24.976], [4.004, 7.075, 26.982], [5.993, 8.512, 27.018], [5.993, 9.884, 24.976], [3.995, 5.652, 28.974], [4.004, 7.075, 30.966], [5.993, 8.512, 30.93], [5.993, 9.887, 28.974]]}, "superlattice_after_relaxing": {"cell_A": [[7.99, 0.0, 0.0], [0.0, 11.3, 0.0], [0.0, 0.0, 31.972]], "symbols": ["Ge", "Ge", "Ge", "Ge", "Ge", "Ge", "Ge", "Ge", "Ge", "Ge", "Ge", "Ge", "Ge", "Ge", "Ge", "Ge", "Ge", "Ge", "Ge", "Ge", "Ge", "Ge", "Ge", "Ge", "Ge", "Ge", "Ge", "Ge", "Ge", "Ge", "Ge", "Ge", "Ge", "Ge", "Ge", "Ge", "Ge", "Ge", "Ge", "Ge", "Ge", "Ge", "Ge", "Ge", "Ge", "Ge", "Ge", "Ge", "Ge", "Ge", "Ge", "Ge", "Ge", "Ge", "Ge", "Ge", "Ge", "Ge", "Ge", "Ge", "Ge", "Ge", "Ge", "Ge", "Al", "As", "Al", "As", "Al", "As", "Al", "As", "Al", "As", "Al", "As", "Al", "As", "Al", "As", "Al", "As", "Al", "As", "Al", "As", "Al", "As", "Al", "As", "Al", "As", "Al", "As", "Al", "P", "Al", "As", "Al", "As", "Al", "As", "Al", "As", "Al", "As", "Al", "As", "Al", "As", "Al", "As", "Al", "As", "Al", "As", "Al", "As", "Al", "As", "Al", "As", "Al", "As", "Al", "As", "Al", "P"], "positions_A": [[7.989, 0.02, 1.048], [7.991, 1.517, 2.987], [1.998, 2.933, 2.995], [1.998, 4.262, 0.943], [7.991, 0.089, 4.981], [7.99, 1.499, 6.983], [1.998, 2.912, 6.997], [1.998, 4.326, 5.0], [7.99, 0.088, 8.982], [7.99, 1.5, 10.978], [1.998, 2.913, 10.998], [1.998, 4.325, 8.996], [7.991, 0.103, 12.98], [7.992, 1.442, 15.021], [1.998, 2.854, 14.94], [1.998, 4.341, 12.992], [7.988, 5.676, 1.036], [7.991, 7.161, 2.985], [1.998, 8.576, 3.001], [1.998, 9.912, 0.96], [7.99, 5.738, 4.982], [7.99, 7.15, 6.982], [1.998, 8.563, 6.998], [1.998, 9.975, 5.001], [7.99, 5.738, 8.982], [7.99, 7.151, 10.978], [1.998, 8.564, 10.996], [1.998, 9.975, 8.996], [7.99, 5.753, 12.979], [7.992, 7.086, 15.023], [1.998, 8.497, 14.933], [1.998, 9.989, 12.991], [3.996, 0.02, 1.048], [3.994, 1.517, 2.987], [5.993, 2.929, 3.001], [5.993, 4.263, 0.957], [3.995, 0.089, 4.981], [3.995, 1.499, 6.983], [5.993, 2.912, 6.998], [5.993, 4.325, 5.002], [3.995, 0.088, 8.982], [3.995, 1.5, 10.978], [5.993, 2.913, 10.996], [5.993, 4.325, 8.996], [3.995, 0.103, 12.98], [3.994, 1.442, 15.021], [5.993, 2.849, 14.933], [5.993, 4.34, 12.99], [3.998, 5.676, 1.036], [3.994, 7.161, 2.985], [5.993, 8.573, 2.987], [5.993, 9.912, 0.943], [3.996, 5.738, 4.982], [3.995, 7.15, 6.982], [5.993, 8.564, 6.994], [5.993, 9.974, 4.992], [3.996, 5.738, 8.982], [3.995, 7.151, 10.978], [5.993, 8.565, 11.0], [5.993, 9.975, 8.996], [3.996, 5.753, 12.979], [3.993, 7.086, 15.023], [5.993, 8.494, 14.947], [5.993, 9.988, 13.0], [7.989, 11.258, 16.982], [7.982, 1.311, 19.02], [1.998, 2.714, 19.0], [1.998, 4.18, 17.023], [7.947, 11.18, 21.001], [7.984, 1.322, 22.98], [1.998, 2.734, 22.968], [1.998, 4.157, 20.979], [7.988, 5.612, 16.993], [7.98, 6.993, 19.019], [1.998, 8.384, 18.99], [1.998, 9.832, 17.004], [0.0, 5.569, 20.999], [7.982, 6.995, 22.983], [1.998, 8.394, 22.972], [1.998, 9.811, 20.978], [3.996, 11.258, 16.982], [4.003, 1.311, 19.02], [5.993, 2.729, 18.987], [5.993, 4.182, 17.006], [4.038, 11.18, 21.001], [4.001, 1.322, 22.98], [5.993, 2.743, 22.973], [5.993, 4.157, 20.976], [3.998, 5.612, 16.993], [4.005, 6.993, 19.019], [5.993, 8.424, 19.044], [5.993, 9.833, 17.022], [3.995, 5.569, 20.999], [4.003, 6.995, 22.983], [5.993, 8.428, 22.937], [5.993, 9.808, 20.99], [7.988, 11.219, 24.981], [7.984, 1.321, 26.986], [1.998, 2.732, 26.962], [1.998, 4.158, 24.966], [7.947, 11.17, 28.965], [7.982, 1.339, 30.939], [1.998, 2.762, 30.958], [1.998, 4.151, 28.943], [7.984, 5.579, 24.981], [7.982, 6.994, 26.983], [1.998, 8.392, 26.959], [1.998, 9.809, 24.966], [-0.0, 5.559, 28.966], [7.982, 7.02, 30.939], [1.998, 8.431, 30.967], [1.998, 9.806, 28.944], [3.998, 11.219, 24.981], [4.001, 1.321, 26.986], [5.993, 2.74, 26.957], [5.993, 4.159, 24.966], [4.038, 11.17, 28.965], [4.003, 1.339, 30.939], [5.993, 2.777, 30.971], [5.993, 4.151, 28.946], [4.001, 5.579, 24.981], [4.004, 6.994, 26.983], [5.993, 8.427, 26.995], [5.993, 9.806, 24.966], [3.995, 5.559, 28.966], [4.004, 7.02, 30.939], [5.993, 8.471, 30.913], [5.993, 9.803, 28.933]]}, "run_times": ["r²SCAN+rVV10 relaxation of a strained layer in VASP, 2 runs (4 to 32 atoms): 65 to 656 s each on 16 vCPUs (AMD EPYC, Intel Xeon).", "r²SCAN and HSE06 levels of a strained layer in VASP, 2 runs (4 to 32 atoms): 246 to 312 s each on 16 vCPUs (AMD EPYC, Intel Xeon).", "r²SCAN levels of a strained layer, without and with spin–orbit coupling, in VASP, 2 runs (4 to 32 atoms): 62 to 249 s each on 16 vCPUs (AMD EPYC, Intel Xeon).", "r²SCAN relaxation of the superlattice in VASP (128 atoms): 1,311 s on 60 vCPUs (AMD EPYC)."]}